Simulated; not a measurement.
{"formula": "Na2BaV2O7", "space_group": "R32", "property": "relaxed structure and formation energy", "method": {"name": "r²SCAN", "program": "dft", "known_error": "On oxides and halides in our tests, it missed measured formation enthalpies by 0.07 eV per atom and volumes by 1% on average. Its competing phases and elements may have used any of our builds. Put on one zero, their energies agreed within 0.13 meV per atom in nine of ten, but about one magnetic run in fifty ended in another state."}, "notes": ["A learned potential took the relaxation's first steps, and DFT finished it. No distortion of lower symmetry was looked for, except any that an order of spins or orbitals brings, so the crystal may be unstable against one.", "The hull is built from a list of measured and predicted phases of these elements, in the same method. Most of those were relaxed by a learned potential and then loosely by DFT, which in a few left the potential's cell as it was.", "In our tests the cohesive energies of 22 transition metals missed by 0.4 eV per atom on average, and a compound carries its elements' errors in proportion.", "A label such as O1 counts that element's sites, in the structure's order.", "The formation energy is relative to bcc Na, bcc Ba, bcc V and O₂ molecules.", "Our list of phases has no other structure of this formula, so none was compared.", "In a chromate or an alkali metal's vanadate, the gap in r²SCAN can be too wide, as four were by 15 to 23% in our tests."], "values": {"formation_energy_eV_per_atom": -2.625, "energy_above_hull_meV_per_atom": 80, "cohesive_energy_eV_per_atom": 5.41, "band_gap_eV": 4.0, "gap_is_direct": false, "least_direct_gap_eV": 4.03, "density_g_per_cm3": 2.82, "volume_Å3_per_atom": 19.51, "magnetic_order": "none", "dimensions_of_bonding": 3, "is_polar": false, "nearest_neighbours_Å": {"V–O": 1.69, "Na–O": 2.22, "Ba–O": 2.7}, "neighbours": {"Na": "3 O at 2.22 Å [NaO₃, with angles of 113°]", "Ba": "6 O at 2.70 Å [distorted BaO₆ trigonal prism]", "V": "4 O (3 at 1.69 and 1 at 1.79 Å) [VO₄ tetrahedron]", "O1": "2 V at 1.79 Å (180° apart)", "O2": "1 V at 1.69 Å, 1 Na at 2.22 Å and 1 Ba at 2.70 Å"}, "shortest_distances_of_other_pairs_Å": {"Na–V": 3.37, "V–V": 3.58}, "lowest_mixture_of_other_formulas": [{"formula": "Na4V2O7", "space_group": "C2/c", "share_of_atoms": 0.542, "formation_energy_eV_per_atom": -2.414, "structure_is_from": "the Materials Project"}, {"formula": "Ba2V2O7", "space_group": "P-1", "share_of_atoms": 0.458, "formation_energy_eV_per_atom": -3.049, "structure_is_from": "the Materials Project"}], "energy_above_that_mixture_meV_per_atom": 80}, "structure": {"cell": {"a": 5.831, "c": 23.851}, "sites": [["Na", "6c", 0, 0, 0.2392], ["Ba", "3a", 0, 0, 0], ["V", "6c", 0, 0, 0.425], ["O", "3b", 0, 0, 0.5], ["O", "18f", 0.0013, 0.2748, 0.5976]], "relaxed_in": "r²SCAN", "before_relaxation": {"source": "a calculated one from the Alexandria database", "space_group": "R32", "cell": {"a": 5.927, "c": 24.231}, "sites": [["Na", "6c", 0, 0, 0.2422], ["Ba", "3a", 0, 0, 0], ["V", "6c", 0, 0, 0.425], ["O", "3b", 0, 0, 0.5], ["O", "18f", 0.0038, 0.2766, 0.5979]]}}, "notes_on_the_results": {"notes": ["Through its 3 O, Na shares corners with 3 Ba and 3 V. Through its 6 O, Ba shares corners with 6 Na and 6 V. Through its 4 O, V shares corners with 3 Na, 3 Ba and 1 V (V–O–V 180°).", "No moments survive from a start with parallel spins.", "The band gap is indirect, from the zone-boundary point k = (0.5, 0, 0.5) to a point near k = (0, 0, 0.2). The least direct gap lies at the zone-boundary point k = (0.5, 0, 0.5). Here k is in the reciprocal axes of the conventional cell."]}, "run_times": {"relaxation_and_ground_state": ["The learned potential PET-OMat, first guess at the structure, which DFT may not use (12 atoms): 7 s on 4 vCPUs (AMD EPYC).", "r²SCAN single point, 2 runs (12 atoms): 22 s (49 k-points, spin-polarised) and 28 s (196 k-points) on 4 vCPUs (Intel Xeon).", "r²SCAN relaxation (12 atoms, 49 k-points, 7 steps): 25 s on 4 vCPUs (Intel Xeon).", "r²SCAN single point with band energies, 3 runs (12 atoms, 49 k-points): from 15 s (bands at 18 k-points) to 35 s (bands at 49 k-points) on 4 vCPUs (Intel Xeon), summing to 72 s.", "Together these used 10 vCPU-minutes."]}}